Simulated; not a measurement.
{"formula": "NiRh2Pd2", "space_group": "P-3m1", "property": "Bader charges", "method": {"name": "r²SCAN, with Bader's analysis of the density", "program": "our DFT code", "known_error": "In our tests on over 100 crystals, our DFT code's and VASP's mean charges of an element differed by 0.01 e in the median, and by about 0.3 e at most, in perchlorates, where our DFT code's match a calculation with all the electrons."}, "notes": ["A Bader charge is not an oxidation state: in a salt it's usually smaller, and in an alloy it also counts how the atoms share the space.", "Our own script averages the atoms' charges, and gives any maximum of the density on a bond between two like atoms of a non-metal or metalloid to those atoms.", "Electrons between the atoms, as in an electride, count as an atom's unless the density has a maximum there.", "The remaining notes are on the crystal's structure and ground state.", "r²SCAN can give a metal moments that are too large, or that the real one lacks, and can choose the wrong order."], "caution": "The crystal's structure or ground state is in some doubt; see the notes after the results.", "values": {"mean_charges_e": {"Ni": 0.3, "Rh": 0.02, "Pd": -0.17}, "mean_basin_volumes_Å3": {"Ni": 11.3, "Rh": 14.2, "Pd": 14.8}}, "structure": {"cell": {"a": 2.713, "c": 10.888}, "sites": [["Ni", "1a", 0, 0, 0], ["Rh", "2d", "1/3", "2/3", 0.4011], ["Pd", "2d", "1/3", "2/3", 0.8099]], "relaxed_in": "r²SCAN", "starting_structure": "a calculated one from the Alexandria database"}, "ground_state": {"method": "r²SCAN", "program": "our DFT code", "energy_above_hull_meV_per_atom": 79, "magnetic_order": "ferromagnetic", "kind_of_order_is_decided_in_this_method": false}, "notes_on_the_results": {"notes": ["The remaining notes are on the crystal's structure and ground state.", "The magnetic order is undecided, since the lowest states are too close to rank with confidence.", "The ground state leaves out spin–orbit coupling, which is strong on Rh, and can change or remove the moments, and with them the order and any gap."]}, "run_times": {"this_property": ["Our DFT code, r²SCAN single point with Bader charges (5 atoms, 1,800 k-points, spin-polarised): 2.5 min on 4 vCPUs (Intel Xeon)."]}}